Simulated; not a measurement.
{"material": "amorphous SiO₂/largely crystalline HfO₂ with an oxide layer of 75% Sm and 25% Al", "family": "dipole layers between amorphous silica and largely crystalline hafnia", "design": {"dopant": "Sm", "codopant": "Al", "share": 25}, "added_cations_1e14_per_cm2": {"Al": 1.81, "Sm": 5.44}, "method": "Learned potentials made this structure. NEP89 quenched the two films, and PET-MAD relaxed them, and then, with every mass set to 25 u, melted the middle of the stack at 5000 K, held it at 3200 K for 4.5 ps, cooled it to 1400 K in 9 ps and then to 100 K, and relaxed it. r²SCAN in our DFT code at 500 eV (PAW, Γ point, dipole correction) then relaxed it for up to 12 steps, towards 0.12 eV/Å. Atoms tagged 0 stayed where the potentials put them, and those tagged 2 moved as one body. The undoped stacks' and crystalline oxides' values were calculated beforehand in our DFT code, with the same PAW files. A threshold shift is the vacuum step of a blank, which is the same stack with a layer of HfO₂, less this stack's. The learned potential is poor for open 4f shells, so it melted Y in place of Sm, and only the DFT relaxation tells the two apart. There Sm is trivalent, with its 4f electrons held in the core, so their levels are left out of the gap.", "check_against_measurements": "This method missed its check: for six elements, differences between mean shifts were 0.32 V off, where 0.25 was allowed and predicting no change gives 0.44. That supports a large change's direction, and not its size. The other quantities are unchecked. Measured with Al alone, in other stacks: +40 mV for each 10¹⁴/cm² (Suarez-Segovia et al., IEEE Electron Device Letters), and +0.12 V for 0.56 nm of its oxide (Zheng et al., IEEE Transactions on Electron Devices, 2022). No measured shift was compared for Sm.", "limits": "There is no silicon channel, gate metal or fixed charge, and the layer was put at the interface by hand. The potentials have no explicit long-range electrostatics. PET-MAD's energies favour large dipoles more than r²SCAN's do, so it probably exaggerates differences between layers. The slab's free faces can set its gap. The melt's height is fixed by an assumed volume for each oxide, which the added thickness mostly repeats.", "note": "This is one small glass. Its step scatters from glass to glass by 0.6 to 1.2 V, depending on the layer, so only the mean of many is a prediction. A state's shares are as our DFT code divides it among the atoms, and another division would give other shares.", "caution": "Some of these results are doubtful; see the notes after them.", "zero_of_the_shifts": "The blank only adds HfO₂ to HfO₂, which should shift nothing, yet its vacuum step lies 0.26 ± 0.05 V from that of the stack with no layer, for an unknown cause. So the zero of these shifts is unsure by about that much, and those from the blank were mostly more negative than the measured ones.", "threshold_shift_of_all_cells_V": {"mean": -0.41, "standard_error": 0.08, "cells": 128, "mean_from_the_stack_with_no_layer": -0.145}, "r2SCAN": {"vacuum_step_hafnia_less_silica_eV": -0.641, "slab_gap_eV": 4.513, "highest_filled_state_shares": {"O": 0.95, "Si": 0.0, "Hf": 0.04, "Sm": 0.01, "Al": 0.0}, "lowest_empty_state_shares": {"O": 0.39, "Si": 0.0, "Hf": 0.61, "Sm": 0.0, "Al": 0.0}, "threshold_shift_V": -0.982, "largest_force_left_eV_per_angstrom": 0.342, "dopants": {"Al": {"effective_coordination_number": 3.96, "oxygen_bond_angstrom": 1.771, "share_of_its_oxygens_on_Si": 0.57, "share_of_its_oxygens_on_Hf": 0.29}, "Sm": {"effective_coordination_number": 5.56, "oxygen_bond_angstrom": 2.352, "share_of_its_oxygens_on_Si": 0.3, "share_of_its_oxygens_on_Hf": 0.67}}, "Si_O_Si_bridges": 42, "oxygens_on_one_Si": 12, "O_O_bonds": 0}, "structure_from_the_learned_potentials": {"cell_angstrom": [10.5, 10.5, 29.0], "elements": "O Si O Si O O O Si Si Si Si O O O O O O O Si O O O O O O O O Si Si O O O Si Si Si Si O O O O O Si O Si Si O O Si O O O Si Si Si O O Si O O O O O O O O O O Si Si O O Si O O O O Hf O Hf O Hf O O O O O O O Hf O O O O Hf O Hf Hf Hf Hf Hf O O O O O O O O Hf Hf O O O O O O O O Hf Hf O O Hf O Hf O O Hf O Hf O Hf O O Hf O Hf O Hf Hf O Hf O O O O O O Sm Sm O O O Sm O Sm Al O Sm Sm Al O O O", "tags": "11100011011101111000110011011101001011001111000111100000000100000100000112211211111112122112122122112222121111211122211212222222211211212212112211111111111111111111", "positions_angstrom": [[8.384, 5.509, 12.364], [4.877, 1.07, 13.369], [5.972, 2.556, 9.545], [8.991, 2.382, 6.333], [5.299, 9.043, 7.233], [9.316, 6.219, 5.248], [4.578, 10.063, 13.778], [7.002, 1.208, 15.543], [4.609, 7.704, 7.816], [3.348, 6.376, 13.557], [6.542, 2.316, 11.074], [1.893, 9.627, 9.575], [9.418, 9.768, 7.595], [0.224, 9.267, 14.291], [7.349, 5.172, 9.841], [3.498, 6.515, 11.916], [4.186, 5.128, 9.733], [3.86, 3.095, 8.121], [1.38, 1.75, 6.692], [6.755, 5.609, 5.24], [1.732, 3.026, 16.035], [4.575, 7.614, 9.481], [10.026, 8.776, 5.246], [5.055, 3.831, 5.981], [6.612, 3.704, 11.883], [7.946, 1.657, 10.43], [8.08, 2.36, 7.687], [4.538, 6.436, 10.646], [0.77, 5.385, 10.217], [1.292, 8.788, 11.934], [10.437, 7.407, 7.445], [3.544, 2.04, 13.42], [5.292, 5.45, 5.914], [2.692, 6.386, 6.264], [2.5, 0.627, 9.349], [8.342, 5.941, 8.873], [5.917, 6.29, 11.498], [9.835, 5.573, 9.521], [0.071, 2.704, 6.606], [8.96, 0.892, 5.629], [1.798, 4.265, 9.598], [0.971, 8.198, 13.381], [1.498, 6.869, 10.138], [1.154, 8.46, 10.384], [9.948, 10.167, 6.097], [8.339, 5.241, 7.432], [8.464, 3.611, 5.414], [7.255, 1.716, 8.913], [5.661, 1.726, 14.691], [2.421, 7.718, 14.011], [5.724, 1.28, 12.003], [4.161, 2.634, 6.599], [5.199, 0.071, 7.748], [8.218, 5.172, 5.813], [0.951, 0.298, 6.094], [2.693, 2.35, 5.927], [10.4, 7.28, 5.814], [2.547, 5.174, 7.358], [3.906, 0.121, 8.726], [10.121, 8.64, 9.925], [8.208, 7.57, 8.714], [5.4, 6.366, 7.28], [3.919, 6.022, 5.23], [6.625, 0.3, 8.455], [1.715, 1.569, 8.256], [2.472, 1.512, 10.718], [4.995, 1.237, 6.621], [9.597, 8.398, 8.445], [3.162, 4.442, 8.685], [3.12, 7.67, 7.158], [1.366, 6.71, 5.413], [7.116, 5.199, 11.456], [2.308, 1.196, 18.041], [1.802, 9.813, 23.765], [1.803, 6.315, 23.77], [5.347, 9.804, 20.002], [1.301, 2.968, 18.322], [1.8, 2.812, 23.766], [6.368, 9.852, 18.192], [8.148, 6.33, 19.81], [3.801, 1.098, 19.669], [2.796, 9.767, 19.626], [2.565, 4.573, 18.055], [5.336, 6.393, 20.016], [10.095, 1.904, 17.775], [4.207, 4.565, 21.756], [2.835, 6.352, 19.816], [9.456, 4.57, 21.755], [2.952, 8.063, 23.341], [5.187, 8.168, 17.755], [0.014, 9.869, 16.703], [9.46, 8.063, 21.757], [1.051, 6.1, 16.186], [2.949, 1.063, 23.338], [6.728, 1.066, 21.953], [1.412, 6.247, 18.3], [0.366, 9.813, 22.236], [5.617, 6.314, 22.24], [3.972, 8.022, 19.53], [9.359, 7.97, 19.65], [9.453, 1.069, 21.753], [1.482, 4.565, 21.951], [9.493, 9.817, 23.704], [9.491, 2.817, 23.706], [7.808, 4.414, 18.168], [9.495, 6.315, 23.712], [2.826, 10.148, 16.135], [8.293, 6.295, 16.303], [1.632, 9.697, 17.791], [9.183, 4.597, 19.703], [6.732, 4.566, 21.95], [5.301, 4.398, 18.125], [0.166, 2.863, 20.102], [7.814, 8.518, 18.47], [4.203, 1.064, 21.756], [7.054, 6.314, 23.769], [4.244, 9.816, 23.714], [2.618, 7.911, 17.809], [6.603, 2.789, 18.561], [8.198, 1.065, 23.338], [0.04, 7.782, 18.055], [4.244, 6.312, 23.709], [8.203, 8.064, 23.34], [1.487, 8.064, 21.95], [2.949, 4.562, 23.34], [7.05, 2.817, 23.767], [6.734, 8.063, 21.952], [5.613, 2.816, 22.24], [7.053, 9.813, 23.767], [9.361, 1.254, 19.551], [0.773, 1.8, 13.205], [5.615, 9.814, 22.241], [5.309, 2.742, 20.152], [10.28, 9.889, 19.924], [0.364, 2.815, 22.237], [0.173, 6.267, 20.095], [8.201, 4.565, 23.339], [1.478, 1.064, 21.949], [2.041, 2.705, 12.242], [0.366, 6.316, 22.24], [8.1, 2.864, 20.02], [3.982, 4.591, 19.611], [4.209, 8.07, 21.759], [4.24, 2.814, 23.708], [4.608, 6.687, 14.487], [8.374, 1.05, 14.746], [2.799, 2.852, 19.85], [10.25, 4.371, 14.486], [3.562, 1.681, 16.148], [9.932, 7.697, 15.917], [2.536, 4.969, 13.884], [6.456, 10.277, 16.183], [10.485, 6.918, 13.503], [4.286, 8.652, 15.381], [0.606, 4.701, 11.724], [10.454, 0.816, 15.046], [1.393, 4.634, 15.233], [7.586, 0.825, 18.74], [6.71, 6.366, 18.136], [8.882, 4.227, 16.316], [9.977, 5.313, 13.002], [4.982, 1.256, 17.981], [7.206, 2.495, 16.545], [10.424, 4.606, 18.045]]}, "structure_after_r2SCAN": {"cell_angstrom": [10.5, 10.5, 29.0], "elements": "O Si O Si O O O Si Si Si Si O O O O O O O Si O O O O O O O O Si Si O O O Si Si Si Si O O O O O Si O Si Si O O Si O O O Si Si Si O O Si O O O O O O O O O O Si Si O O Si O O O O Hf O Hf O Hf O O O O O O O Hf O O O O Hf O Hf Hf Hf Hf Hf O O O O O O O O Hf Hf O O O O O O O O Hf Hf O O Hf O Hf O O Hf O Hf O Hf O O Hf O Hf O Hf Hf O Hf O O O O O O Sm Sm O O O Sm O Sm Al O Sm Sm Al O O O", "tags": "11100011011101111000110011011101001011001111000111100000000100000100000112211211111112122112122122112222121111211122211212222222211211212212112211111111111111111111", "positions_angstrom": [[8.386, 5.65, 12.274], [4.781, 1.614, 13.279], [6.004, 2.599, 9.518], [8.991, 2.382, 6.333], [5.299, 9.043, 7.233], [9.316, 6.219, 5.248], [4.179, 10.891, 14.132], [6.975, 1.965, 15.372], [4.609, 7.704, 7.816], [3.332, 6.843, 13.514], [6.567, 2.345, 11.05], [1.815, 9.622, 9.31], [9.418, 9.768, 7.595], [0.13, 9.731, 14.046], [7.328, 5.192, 9.821], [3.501, 6.87, 11.868], [4.109, 5.183, 9.772], [3.86, 3.095, 8.121], [1.38, 1.75, 6.692], [6.755, 5.609, 5.24], [1.638, 3.553, 15.932], [4.613, 7.65, 9.458], [10.026, 8.776, 5.246], [5.055, 3.831, 5.981], [6.689, 3.721, 11.866], [7.949, 1.643, 10.418], [8.08, 2.36, 7.687], [4.518, 6.52, 10.649], [0.789, 5.488, 10.151], [1.39, 9.065, 11.741], [10.437, 7.407, 7.445], [3.582, 2.706, 13.021], [5.292, 5.45, 5.914], [2.692, 6.386, 6.264], [2.488, 0.604, 9.304], [8.342, 5.941, 8.873], [5.868, 6.261, 11.508], [9.847, 5.583, 9.472], [0.071, 2.704, 6.606], [8.96, 0.892, 5.629], [1.784, 4.257, 9.615], [0.885, 8.614, 13.198], [1.536, 6.942, 10.019], [1.168, 8.53, 10.27], [9.948, 10.167, 6.097], [8.339, 5.241, 7.432], [8.464, 3.611, 5.414], [7.26, 1.712, 8.909], [5.702, 2.383, 14.399], [2.308, 8.143, 13.884], [5.676, 1.332, 11.946], [4.161, 2.634, 6.599], [5.199, 0.071, 7.748], [8.218, 5.172, 5.813], [0.951, 0.298, 6.094], [2.693, 2.35, 5.927], [10.4, 7.28, 5.814], [2.547, 5.174, 7.358], [3.906, 0.121, 8.726], [10.096, 8.623, 9.934], [8.208, 7.57, 8.714], [5.4, 6.366, 7.28], [3.919, 6.022, 5.23], [6.625, 0.3, 8.455], [1.715, 1.569, 8.256], [2.49, 1.466, 10.656], [4.995, 1.237, 6.621], [9.597, 8.398, 8.445], [3.162, 4.442, 8.685], [3.12, 7.67, 7.158], [1.366, 6.71, 5.413], [7.112, 5.234, 11.437], [2.073, 1.756, 17.999], [1.688, 10.484, 23.57], [1.689, 6.986, 23.574], [5.235, 10.456, 19.812], [1.225, 3.616, 18.145], [1.687, 3.484, 23.57], [6.282, 10.527, 17.968], [8.036, 6.975, 19.586], [3.628, 1.687, 19.503], [2.64, 10.35, 19.525], [2.483, 5.224, 17.854], [5.209, 7.059, 19.842], [9.913, 2.63, 17.563], [4.093, 5.236, 21.561], [2.717, 7.029, 19.603], [9.343, 5.242, 21.56], [2.839, 8.735, 23.146], [5.038, 8.882, 17.554], [-0.337, 10.447, 16.591], [9.347, 8.734, 21.561], [1.004, 6.712, 16.012], [2.836, 1.735, 23.143], [6.614, 1.737, 21.757], [1.306, 6.88, 18.114], [0.253, 10.484, 22.041], [5.504, 6.986, 22.045], [3.873, 8.694, 19.37], [9.208, 8.6, 19.464], [9.34, 1.741, 21.558], [1.368, 5.236, 21.756], [9.38, 10.488, 23.509], [9.378, 3.489, 23.51], [7.729, 4.997, 18.02], [9.381, 6.986, 23.516], [2.248, 10.821, 15.974], [8.129, 6.76, 16.045], [1.267, 10.302, 17.76], [9.094, 5.25, 19.512], [6.618, 5.238, 21.755], [5.19, 5.037, 17.964], [0.06, 3.515, 19.91], [7.708, 9.173, 18.253], [4.09, 1.736, 21.56], [6.94, 6.986, 23.574], [4.13, 10.487, 23.518], [2.468, 8.61, 17.563], [6.486, 3.437, 18.461], [8.085, 1.737, 23.142], [-0.068, 8.412, 17.905], [4.13, 6.984, 23.514], [8.09, 8.735, 23.145], [1.373, 8.736, 21.754], [2.836, 5.234, 23.144], [6.937, 3.488, 23.572], [6.62, 8.735, 21.756], [5.5, 3.487, 22.044], [6.939, 10.485, 23.571], [9.239, 1.937, 19.366], [0.769, 2.141, 12.932], [5.501, 10.485, 22.045], [5.16, 3.392, 19.974], [10.21, 10.56, 19.646], [0.251, 3.486, 22.041], [0.056, 6.928, 19.916], [8.088, 5.237, 23.144], [1.365, 1.735, 21.754], [1.988, 2.966, 11.867], [0.253, 6.987, 22.045], [7.994, 3.52, 19.9], [3.872, 5.252, 19.429], [4.095, 8.742, 21.563], [4.127, 3.486, 23.513], [4.543, 7.273, 14.454], [8.434, 2.195, 14.725], [2.693, 3.509, 19.653], [10.304, 4.832, 14.377], [3.487, 2.148, 15.926], [9.722, 8.254, 15.726], [2.576, 5.468, 13.903], [6.614, 11.01, 16.005], [10.4, 7.335, 13.192], [3.804, 9.097, 15.522], [0.653, 4.928, 11.682], [10.534, 1.408, 14.973], [1.376, 5.186, 15.157], [7.448, 1.489, 18.633], [6.594, 6.97, 17.822], [8.773, 4.545, 16.1], [10.001, 5.66, 12.884], [4.806, 1.77, 17.808], [6.873, 3.184, 16.446], [10.359, 5.262, 17.878]]}, "notes_on_the_results": {"known_limit": "Where our DFT code holds a lanthanide's 4f shell in the core, it uses pslibrary's PAW files with an added f projector. That projector was set by agreement with VASP, so a repeat in VASP isn't wholly independent. "}, "run_times": ["melt and quench of 2 cells with the learned potential PET-MAD, 64 runs (164 atoms): 2,030 to 4,439 s each on 4 vCPUs (AMD EPYC, Intel Xeon).", "r²SCAN relaxation in our DFT code, 128 runs (164 atoms): 111 to 1,265 s each on 16 vCPUs (AMD EPYC, Intel Xeon).", "HSE06 single point in our DFT code, 4 runs (164 atoms): 467 to 897 s each on 16 vCPUs (AMD EPYC, Intel Xeon)."]}